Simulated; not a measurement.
{"formula": "MgZn3Se4", "space_group": "I-42m", "property": "point defect", "of": {"defect": "Al on Mg's site"}, "method": {"name": "HSE06 supercell at one k-point, with the atoms held where r²SCAN left them after a search in PBEsol, and corrected for its size", "program": "VASP 6.6.1, with our DFT code for the band gap and the permittivities, and pydefect 0.10.1 for the correction", "known_error": "Twenty donors' levels were 0.13 eV from measured ones on average, but the eight deeper than 0.1 eV were 0.3 off and the worst 1.2."}, "notes": ["Charges from +1 to −1 were calculated, in a supercell of 48 atoms whose images lie 10.7 Å apart. There, at one mean-value k-point, away from Γ, VASP relaxed ten defect structures with PBEsol, and then, with r²SCAN, the best at each charge that the defect held. A relaxation stops, often at its first step in the second functional, once it is predicted to gain under 4 meV more in the first or 8 meV in the second, and that gain is counted. One that runs out of steps may have up to 50 meV left. The size correction (after Kumagai and Oba) uses a static permittivity of 8.7.", "Only the nearest neighbours are listed, so longer bonds may be left out.", "The remaining notes are on the crystal's structure and ground state.", "The gap in r²SCAN is typically 20 to 30% too narrow, by our tests."], "caution": "Some of these results are doubtful; see the notes after them.", "values": {"host_band_gap_eV": 2.68, "stable_charges": [1, 0], "transition_levels": [{"charges": "+1/0", "above_valence_band_eV": 2.65, "below_conduction_band_eV": 0.03, "kind": "shallow donor"}]}, "structure": {"cell": {"a": 5.739, "c": 11.464}, "sites": [["Mg", "2a", 0, 0, 0], ["Zn", "2b", 0, 0, 0.5], ["Zn", "4d", 0, 0.5, 0.25], ["Se", "8i", 0.2422, 0.2422, 0.3718]], "relaxed_in": "r²SCAN", "starting_structure": "a calculated one from the Alexandria database"}, "ground_state": {"method": "r²SCAN", "program": "our DFT code", "energy_above_hull_meV_per_atom": 11, "magnetic_order": "none"}, "notes_on_the_results": {"notes": ["VASP then ran HSE06 on two of the defect's structures and on the perfect cell, with the atoms held. Those are the states that were stable in r²SCAN or might become so, and the hybrid hasn't tested any other charge. The valence-band top is the perfect cell's highest level, moved by r²SCAN's step from its k-point to the true top, and the gap of 2.7 eV is HSE06's by our DFT code.", "As the Fermi level rises through the gap, the defect's charge goes from +1 to 0. (+1/0) is shallow: no deeper state of its electron was found, and a hydrogen-like model with a calculated band mass of 0.16 free-electron masses binds it by roughly 0.029 eV. No negative state was found to be stable in the gap.", "Counting from the valence-band top, the study from r²SCAN's energies, in the same gap, has (+1/0) shallow, about 0.029 eV from the conduction-band bottom by a hydrogen-like model.", "At a charge of +1, it has 4 Se at 2.43 Å, where Mg had 4 Se at 2.56 Å.", "In HSE06 some of the charge is in a band at a charge of 0, so that state is left out.", "These further numbers aren't settled. A state at a charge of 0 isn't counted, since some of the charge is in a band. If it is counted, then by HSE06's own states, at +1 and 0, (+1/0) lies 0.60 eV inside the conduction band. The energy of so spread an electron depends on the cell. At its one k-point, the perfect crystal's lowest empty level lies 1.04 eV above the conduction-band bottom, and the electron gains up to 0.12 eV by exchange with itself.", "A shallow level's depth isn't the hybrid's own, since the model takes its mass and permittivity from the study in r²SCAN. HSE06 often makes so wide a gap too narrow, by a few tenths of an eV or, in the widest, by over 2 eV, so levels may lie further from one edge or both than is given, and one just inside the true gap may be missed."]}, "run_times": {"this_property": ["Our DFT code, r²SCAN single point (8 atoms, 75 k-points): 8 s on 4 vCPUs (Intel Xeon 6975P-C).", "Our DFT code, HSE06 single point with band energies (8 atoms, 75 k-points, bands at 1 k-point): 45 s on 16 vCPUs (Intel Xeon).", "Our DFT code, r²SCAN single point with band energies (8 atoms, 5×5×5 k-mesh, bands at 4 k-points): 6 s on 4 vCPUs (Intel Xeon 6975P-C).", "Our DFT code, r²SCAN DFPT Γ-point phonons, permittivity and Born charges with their ground state (8 atoms, 75 k-points, further k-points of its own for the field's response): 2.3 min on 4 vCPUs (Intel Xeon Platinum 8488C).", "pydefect, finite-size charge corrections, 10 runs: 2 s each on 4 vCPUs, summing to 20 s.", "Its runs, timed or not, include those on the perfect crystal, and the semilocal search for the defect's structures."]}}